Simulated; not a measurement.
{"formula": "KIn(BF4)2", "space_group": "P-3", "property": "relaxed structure and formation energy", "method": {"name": "r²SCAN", "program": "dft", "known_error": "On oxides and halides in our tests, it missed measured formation enthalpies by 0.07 eV per atom and volumes by 1% on average. Its competing phases and elements may have used any of our builds. Put on one zero, their energies agreed within 0.13 meV per atom in nine of ten, but about one magnetic run in fifty ended in another state."}, "notes": ["A learned potential took the relaxation's first steps, and DFT finished it. No distortion of lower symmetry was looked for, except any that an order of spins or orbitals brings, so the crystal may be unstable against one.", "The hull is built from a list of measured and predicted phases of these elements, in the same method. Most of those were relaxed by a learned potential and then loosely by DFT, which in a few left the potential's cell as it was.", "A label such as F1 counts that element's sites, in the structure's order.", "Our list of phases has no other structure of this formula, so none was compared.", "The gap of a halide in r²SCAN is typically 25 to 35% too narrow, by our tests."], "values": {"formation_energy_eV_per_atom": -2.96, "energy_above_hull_meV_per_atom": 30, "cohesive_energy_eV_per_atom": 4.85, "band_gap_eV": 5.3, "gap_is_direct": false, "least_direct_gap_eV": 5.48, "density_g_per_cm3": 2.65, "volume_Å3_per_atom": 17.08, "magnetic_order": "none", "dimensions_of_bonding": 3, "is_polar": false, "nearest_neighbours_Å": {"B–F": 1.4, "K–F": 2.63, "In–F": 3.01}, "neighbours": {"K": "6 F at 2.63 Å", "In": "12 F (6 at 3.01 and 6 at 3.09 Å) [distorted InF₁₂ cuboctahedron]", "B": "4 F at 1.40 Å", "F1": "1 B at 1.40 Å and 3 In at 3.09 Å", "F2": "1 B at 1.40 Å, 1 K at 2.63 Å and 1 In at 3.01 Å"}, "lowest_mixture_of_other_formulas": [{"formula": "InBF4", "space_group": "Pnma", "share_of_atoms": 0.5, "formation_energy_eV_per_atom": -2.727, "structure_is_from": "the Materials Project"}, {"formula": "KBF4", "space_group": "Pnma", "share_of_atoms": 0.5, "formation_energy_eV_per_atom": -3.254, "structure_is_from": "the Materials Project"}], "energy_above_that_mixture_meV_per_atom": 30}, "structure": {"cell": {"a": 5.272, "c": 8.513}, "sites": [["K", "1a", 0, 0, 0], ["In", "1b", 0, 0, 0.5], ["B", "2d", "1/3", "2/3", 0.2753], ["F", "2d", "1/3", "2/3", 0.4398], ["F", "6g", 0.114, 0.3932, 0.2202]], "relaxed_in": "r²SCAN", "before_relaxation": {"source": "a calculated one from the Alexandria database", "space_group": "P-3", "cell": {"a": 5.3, "c": 8.567}, "sites": [["K", "1a", 0, 0, 0], ["In", "1b", 0, 0, 0.5], ["B", "2d", "1/3", "2/3", 0.2696], ["F", "2d", "1/3", "2/3", 0.4353], ["F", "6g", 0.1001, 0.3986, 0.2147]]}}, "notes_on_the_results": {"notes": ["Through its 12 F, In shares edges with 6 In and 6 B. Through its 4 F, B shares edges with 3 In. That count leaves out K.", "The formation energy is relative to bcc K, tetragonal In, α-rhombohedral B and F₂ molecules.", "No moments survive from a start with parallel spins.", "The band gap is indirect, from a point near k = (0.67, −0.33, 0.18) to A. The least direct gap lies at M. Here k is in the reciprocal axes of the conventional cell."]}, "run_times": {"relaxation_and_ground_state": ["The learned potential PET-MAD, first guess at the structure, which DFT may not use (12 atoms): 16 s on 4 vCPUs (AMD EPYC).", "r²SCAN single point (12 atoms, 48 k-points, spin-polarised): 13 s on 4 vCPUs (Intel Xeon).", "r²SCAN relaxation (12 atoms, 48 k-points, 10 steps): 27 s on 4 vCPUs (Intel Xeon).", "r²SCAN relaxation (12 atoms, 192 k-points, 2 steps): 8 s on 16 vCPUs (Intel Xeon).", "r²SCAN single point with band energies, 2 runs (12 atoms, 48 k-points): 12 s (bands at 36 k-points) and 16 s (bands at 53 k-points) on 4 vCPUs (Intel Xeon).", "Together these used 7.7 vCPU-minutes."]}}